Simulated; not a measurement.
{"formula": "Ti3Ge", "space_group": "Cmcm", "property": "magnetic ground state among collinear orders", "method": {"name": "r²SCAN", "program": "dft", "known_error": "On metals with no moment on V to Ni or in an f shell in our tests, it told rightly whether a magnet has a net moment or is an antiferromagnet in 4 of 7, gave moments to 7 of 18 that have no magnetic order, and made weak magnets' moments several times too large. Its competing phases and elements may have used any of our builds. Put on one zero, their energies agreed within 0.13 meV per atom in nine of ten, but about one magnetic run in fifty ended in another state."}, "notes": ["The moments are spins alone, and a site's is that within a sphere whose radius is about 0.4 of its atom's shortest bond.", "A label such as Ti1 counts that element's sites, in the structure's order."], "caution": "Some of these results are doubtful; see the notes after them.", "structure": {"cell": {"a": 6.069, "b": 9.263, "c": 4.559}, "sites": [["Ti", "4c", 0, 0.1323, 0.25], ["Ti", "8g", 0.2243, 0.4026, 0.25], ["Ge", "4c", 0, 0.6712, 0.25]], "relaxed_in": "r²SCAN", "starting_structure": "a calculated one from the Open Quantum Materials Database"}, "values": {"magnetic_order": "antiferromagnetic", "kind_of_order_is_decided_in_this_method": false, "net_moment_μB_per_formula_unit": 0.0, "site_moments_μB": {"Ti1": [0.31, -0.31], "Ti2": [0.28, -0.28]}, "list_of_orders": [{"order": "the ground state's order (spins opposed in all of the Ti1–Ti2 pairs at 2.69 Å, all of the Ti1–Ti1 pairs at 3.30 Å and all at 4.40 Å)", "energy_meV_per_magnetic_atom": -0.6}, {"order": "spins opposed in none of the Ti1–Ti1 pairs at 3.30 Å and all at 4.40 Å (0.4 μB on only 1/3 of the Ti)", "energy_meV_per_magnetic_atom": -0.3}, {"order": "spins opposed in all of the Ti1–Ti1 pairs at 3.30 Å and half at 4.40 Å (0.3 μB on only 1/3 of the Ti)", "energy_meV_per_magnetic_atom": -0.2}, {"order": "no moments", "energy_meV_per_magnetic_atom": 0}]}, "ground_state": {"method": "r²SCAN", "program": "dft", "energy_above_hull_meV_per_atom": 47}, "notes_on_the_results": {"notes": ["By their coarse meshes of k-points, the list's energies can be several meV off.", "Another structure of this formula, one built by analogy in space group P4_2/n, lies 40 meV per atom below the crystal.", "Another structure of this formula, one from the Materials Project in space group I-4, lies 30 meV per atom below the crystal.", "The magnetic order is undecided, since the lowest states are too close to rank with confidence. The values are for one of them. Spins are opposed in all of the Ti1–Ti2 pairs at 2.71 Å and in none of the Ti2–Ti2 pairs at 2.72 Å. The spins form alternating (010) layers, 2.1 to 2.5 Å apart. Only some starts reach its moments, and DFT often gives such a metal moments that the real one lacks, so this one's may not be real.", "This is the lowest state found from 11 collinear starts. The list's distances and energies, per Ti, are from rougher runs with fewer k-points, on the structure relaxed from parallel spins. With the two compared states relaxed and with the full k-points, this state lies 1.1 meV per Ti below the state without moments."]}}